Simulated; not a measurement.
{"formula": "NaCaCl3", "space_group": "R-3", "property": "refractive index and optical absorption", "method": {"name": "r²SCAN+rVV10 by independent particles, moved to HSE06's gap, without excitons, local fields, phonons or spin–orbit coupling", "program": "dft", "known_error": "In our tests on 54 crystals with direct gaps over 1.2 eV, it missed the refractive index measured below the gap by 3% on average, while Abbe numbers were about a quarter too high, and absorption near the edge was often only half the measured."}, "notes": ["The onsets rest on HSE06's gap, which is too narrow in such halides, and leave out excitons, which lower a real edge and so take back part of that error. In our tests on five, that gap lay from 1.5 eV under the measured edge of absorption to 0.3 above it.", "The remaining notes are on the crystal's structure and ground state.", "The gap of a halide in r²SCAN+rVV10 is typically 25 to 35% too narrow, by our tests."], "structure": {"cell": {"a": 6.941, "c": 18.598}, "sites": [["Na", "6c", 0, 0, 0.1467], ["Ca", "6c", 0, 0, 0.3461], ["Cl", "18f", 0.0094, 0.3092, 0.2509]], "relaxed_in": "r²SCAN+rVV10", "starting_structure": "a calculated one, made by putting other elements into a structure from the Materials Project or the Crystallography Open Database and relaxing it with the learned potential PET-OMat"}, "values": {"refractive_index_at_long_wavelengths": 1.63, "electronic_permittivity": 2.66, "refractive_index_at_589_nm": 1.65, "refractive_index_at_589_nm_by_polarisation": {"across c": 1.65, "along c": 1.64}, "birefringence_at_long_wavelengths": 0.008, "birefringence_at_589_nm": 0.009, "abbe_number": 47, "onset_of_direct_absorption_at_1_per_μm_eV": 7.06, "onset_above_band_gap_eV": 0.08, "onset_of_direct_absorption_at_10_per_μm_eV": 7.5, "direct_absorption_at_589_nm_per_μm": 0, "efficiency_of_an_ideal_solar_cell_0.5_μm_thick_by_direct_absorption_percent": 0.0}, "ground_state": {"method": "r²SCAN+rVV10", "program": "dft", "energy_above_hull_meV_per_atom": 12, "magnetic_order": "none"}, "notes_on_the_results": {"notes": ["Every transition is moved up by 0.72 eV, which makes the least direct gap 6.98 eV, as in HSE06. That is also its band gap.", "The transition across r²SCAN+rVV10's least direct gap, at Γ, is allowed: its Kane energy 2|p|²/m is 2.66 eV, as a mean over polarisations (0.00 across c and 8.0 along c). Another strong transition lies only 0.10 eV higher, and isn't counted.", "Some polarisation reaches 1 per μm at 7.00 eV, and at 7.09 eV all of them do, a spread of 0.09 eV. By axis, it is first reached at 7.09 eV across c and 7.00 eV along c.", "Up to 14 eV, the mean ε₂, smoothed by 0.1 eV, has peaks of 4.3 at 8.0 eV, 3.5 at 8.6 eV, 4.4 at 9.7 eV and 3.0 at 13.1 eV."]}, "run_times": {"this_property": ["HSE06 single point with band energies (10 atoms, 25 k-points, bands at 3 k-points): 7 s on 16 vCPUs (AMD EPYC 9R45).", "r²SCAN+rVV10 single point with independent-particle optics (10 atoms, 4×4×4 k-mesh, 101 bands, k·p interpolation between the k-points): 28 s on 4 vCPUs (Intel Xeon).", "r²SCAN+rVV10 single point with independent-particle optics (10 atoms, 4×4×4 k-mesh, 1 k-point for the optics, 40 empty bands): 22 s on 4 vCPUs (Intel Xeon).", "Together these used 5.2 vCPU-minutes."]}}